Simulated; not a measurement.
{"series": "on several surfaces: AlMe₂Cl monomer binds at X–H and loses Me as CH₄", "what_changes": "the surface", "about": "These values are gathered from the members' own records, and the series may have further members that aren't given here. A pair of members is compared in the methods that have both. The methods disagree on it if two put it in opposite orders, each by more than any stated margin, and it's otherwise too close to tell if one is within that margin. Signs are counted likewise. A percentage is null where the mean size is within the margin. Agreement between methods doesn't show that they're right.", "quantities": [{"quantity": "the barrier from the lowest earlier minimum on the surface to the saddle, in eV", "methods_and_checks": [{"for": ["Si(100)-(2×1), with one H on each dimer atom"], "about": "Plane-wave PAW DFT on slabs in VASP 6.6.1, with no zero-point terms. A learned potential proposed the structures, r²SCAN+rVV10 converged them, and any other method is a single point on those. This sort of step hasn't been checked against measurements. Where 17 of our saddles' energies from the gas were set against experiments, mostly for small molecules on silicon and metals, r²SCAN+rVV10 was off by 0.38 eV on average (70% of their mean size), and too low in 16. On the same structures the error was 0.30 eV (55%) in rev-vdW-DF2, 0.28 eV (51%) in RPBE. These checks, and any counts of repeated searches, are from calculations in our DFT code, another code. On our DFT code's structures for 81 cases, VASP's barriers and energies differed from that code's by a mean 0.016 eV in r²SCAN+rVV10 (1.4% of their mean size), by 0.009 eV or less in HSE06-D3(BJ) and RPBE (under 1%), and by 0.031 eV in rev-vdW-DF2 (3%). In the 38 quickest of 64 cases that were repeated whole, r²SCAN+rVV10's values differed by a median 0.013 eV (1%). But three of those searches ended with another path or site, and had values up to fourfold, or 1.5 eV, apart. RPBE has no dispersion term, so can put a state that dispersion binds, as it does a large adsorbed molecule, far too high. The methods' agreement is therefore also counted without it. A value “on a cluster” is a hybrid's on the slab, corrected to the named method on a cluster that is cut from it, and so isn't independent of that hybrid's."}, {"for": ["amorphous HfO₂ with 6.7 OH per nm²", "amorphous InGaZnO₄ with 6.9 OH per nm²", "hydroxylated monoclinic HfO₂(-111), with 2.3 terminal OH and 2.3 bridging OH per nm²"], "about": "Plane-wave PAW DFT on slabs in VASP 6.6.1, with no zero-point terms. A learned potential proposed the structures, r²SCAN+rVV10 converged them, and any other method is a single point on those. This sort of step missed our check against measurements. Against 4 measured apparent activation energies, of silanes with silica's OH and of water with Al–CH₃, with zero-point terms added, r²SCAN+rVV10 was off by 0.27 eV on average (31% of their mean size), and too low in 2. On the same structures the error was 0.26 eV (30%) in HSE06-D3(BJ), 0.28 eV (33%) in rev-vdW-DF2, 0.48 eV (56%) in RPBE. Of 5 differences over 0.3 eV between those cases, r²SCAN+rVV10 had the right sign in 3, and was off by 0.45 eV (55%) on average. One reference was measured in supercritical CO₂, and one is our slope through two measured rates. No barrier of a metal precursor, or on a nitride, was checked. As a rough test of energies, one molecule's ligand exchanges in r²SCAN+rVV10 released this share of a whole cycle's measured heat, which includes the film's condensation: 72% for Al₂O₃. These checks, and any counts of repeated searches, are from calculations in our DFT code, another code. On our DFT code's structures for 81 cases, VASP's barriers and energies differed from that code's by a mean 0.016 eV in r²SCAN+rVV10 (1.4% of their mean size), by 0.009 eV or less in HSE06-D3(BJ) and RPBE (under 1%), and by 0.031 eV in rev-vdW-DF2 (3%). In the 38 quickest of 64 cases that were repeated whole, r²SCAN+rVV10's values differed by a median 0.013 eV (1%). But three of those searches ended with another path or site, and had values up to fourfold, or 1.5 eV, apart. RPBE has no dispersion term, so can put a state that dispersion binds, as it does a large adsorbed molecule, far too high. The methods' agreement is therefore also counted without it."}], "members": [{"member": "Si(100)-(2×1), with one H on each dimer atom", "r²SCAN+rVV10": 1.09, "CCSD(T) on a cluster": 1.42, "HSE06-D3(BJ)": 1.15, "rev-vdW-DF2": 1.08, "RPBE": 1.16, "ωB97M-V on a cluster": 1.46}, {"member": "amorphous HfO₂ with 6.7 OH per nm²", "note": "Its own record lists a doubt. It lies at whichever site of one amorphous patch its own search chose, so a difference from another member can be that of their sites.", "r²SCAN+rVV10": 0.7, "HSE06-D3(BJ)": 0.73, "rev-vdW-DF2": 0.68, "RPBE": 0.79}, {"member": "amorphous InGaZnO₄ with 6.9 OH per nm²", "note": "No path was found."}, {"member": "hydroxylated monoclinic HfO₂(-111), with 2.3 terminal OH and 2.3 bridging OH per nm²", "r²SCAN+rVV10": 0.66, "HSE06-D3(BJ)": 0.69, "rev-vdW-DF2": 0.62, "RPBE": 0.64}], "agreement": {"margin": 0.03, "all methods but CCSD(T) on a cluster and RPBE and ωB97M-V on a cluster": {"on_each_member's_sign": {"agree": 3, "disagree": 0}, "on_each_pair's_order": {"agree": 3, "disagree": 0}}, "all methods": {"on_each_member's_sign": {"agree": 3, "disagree": 0}, "on_each_pair's_order": {"agree": 3, "disagree": 0}}, "HSE06-D3(BJ) against r²SCAN+rVV10": {"on_each_member's_sign": {"agree": 3, "disagree": 0}, "on_each_pair's_order": {"agree": 3, "disagree": 0}, "mean_difference": 0.04, "mean_absolute_difference_as_percent_of_the_mean_size": 4.9, "mean_absolute_difference_in_changes_between_members_as_percent_of_their_mean_size": 7.0}, "rev-vdW-DF2 against r²SCAN+rVV10": {"on_each_member's_sign": {"agree": 3, "disagree": 0}, "on_each_pair's_order": {"agree": 3, "disagree": 0}, "mean_difference": -0.0233, "mean_absolute_difference_as_percent_of_the_mean_size": 2.9, "mean_absolute_difference_in_changes_between_members_as_percent_of_their_mean_size": 7.0}, "RPBE against r²SCAN+rVV10": {"on_each_member's_sign": {"agree": 3, "disagree": 0}, "on_each_pair's_order": {"agree": 3, "disagree": 0}, "mean_difference": 0.0467, "mean_absolute_difference_as_percent_of_the_mean_size": 7.3, "mean_absolute_difference_in_changes_between_members_as_percent_of_their_mean_size": 25.6}}}, {"quantity": "the largest rise on the whole way from the reactants to the products, any desorption included, in eV", "methods_and_checks": [{"for": ["Si(100)-(2×1), with one H on each dimer atom"], "about": "Plane-wave PAW DFT on slabs in VASP 6.6.1, with no zero-point terms. A learned potential proposed the structures, r²SCAN+rVV10 converged them, and any other method is a single point on those. This sort of step hasn't been checked against measurements. Where 17 of our saddles' energies from the gas were set against experiments, mostly for small molecules on silicon and metals, r²SCAN+rVV10 was off by 0.38 eV on average (70% of their mean size), and too low in 16. On the same structures the error was 0.30 eV (55%) in rev-vdW-DF2, 0.28 eV (51%) in RPBE. These checks, and any counts of repeated searches, are from calculations in our DFT code, another code. On our DFT code's structures for 81 cases, VASP's barriers and energies differed from that code's by a mean 0.016 eV in r²SCAN+rVV10 (1.4% of their mean size), by 0.009 eV or less in HSE06-D3(BJ) and RPBE (under 1%), and by 0.031 eV in rev-vdW-DF2 (3%). In the 38 quickest of 64 cases that were repeated whole, r²SCAN+rVV10's values differed by a median 0.013 eV (1%). But three of those searches ended with another path or site, and had values up to fourfold, or 1.5 eV, apart. RPBE has no dispersion term, so can put a state that dispersion binds, as it does a large adsorbed molecule, far too high. The methods' agreement is therefore also counted without it. A value “on a cluster” is a hybrid's on the slab, corrected to the named method on a cluster that is cut from it, and so isn't independent of that hybrid's."}, {"for": ["amorphous HfO₂ with 6.7 OH per nm²", "amorphous InGaZnO₄ with 6.9 OH per nm²", "hydroxylated monoclinic HfO₂(-111), with 2.3 terminal OH and 2.3 bridging OH per nm²"], "about": "Plane-wave PAW DFT on slabs in VASP 6.6.1, with no zero-point terms. A learned potential proposed the structures, r²SCAN+rVV10 converged them, and any other method is a single point on those. This sort of step missed our check against measurements. Against 4 measured apparent activation energies, of silanes with silica's OH and of water with Al–CH₃, with zero-point terms added, r²SCAN+rVV10 was off by 0.27 eV on average (31% of their mean size), and too low in 2. On the same structures the error was 0.26 eV (30%) in HSE06-D3(BJ), 0.28 eV (33%) in rev-vdW-DF2, 0.48 eV (56%) in RPBE. Of 5 differences over 0.3 eV between those cases, r²SCAN+rVV10 had the right sign in 3, and was off by 0.45 eV (55%) on average. One reference was measured in supercritical CO₂, and one is our slope through two measured rates. No barrier of a metal precursor, or on a nitride, was checked. As a rough test of energies, one molecule's ligand exchanges in r²SCAN+rVV10 released this share of a whole cycle's measured heat, which includes the film's condensation: 72% for Al₂O₃. These checks, and any counts of repeated searches, are from calculations in our DFT code, another code. On our DFT code's structures for 81 cases, VASP's barriers and energies differed from that code's by a mean 0.016 eV in r²SCAN+rVV10 (1.4% of their mean size), by 0.009 eV or less in HSE06-D3(BJ) and RPBE (under 1%), and by 0.031 eV in rev-vdW-DF2 (3%). In the 38 quickest of 64 cases that were repeated whole, r²SCAN+rVV10's values differed by a median 0.013 eV (1%). But three of those searches ended with another path or site, and had values up to fourfold, or 1.5 eV, apart. RPBE has no dispersion term, so can put a state that dispersion binds, as it does a large adsorbed molecule, far too high. The methods' agreement is therefore also counted without it."}], "members": [{"member": "Si(100)-(2×1), with one H on each dimer atom", "r²SCAN+rVV10": 1.09, "CCSD(T) on a cluster": 1.42, "HSE06-D3(BJ)": 1.15, "rev-vdW-DF2": 1.08, "RPBE": 1.35, "ωB97M-V on a cluster": 1.46}, {"member": "amorphous HfO₂ with 6.7 OH per nm²", "note": "Its own record lists a doubt. It lies at whichever site of one amorphous patch its own search chose, so a difference from another member can be that of their sites.", "r²SCAN+rVV10": 0.7, "HSE06-D3(BJ)": 0.73, "rev-vdW-DF2": 0.68, "RPBE": 0.79}, {"member": "amorphous InGaZnO₄ with 6.9 OH per nm²", "note": "No path was found."}, {"member": "hydroxylated monoclinic HfO₂(-111), with 2.3 terminal OH and 2.3 bridging OH per nm²", "r²SCAN+rVV10": 0.66, "HSE06-D3(BJ)": 0.69, "rev-vdW-DF2": 0.62, "RPBE": 0.64}], "agreement": {"margin": 0.03, "all methods but CCSD(T) on a cluster and RPBE and ωB97M-V on a cluster": {"on_each_member's_sign": {"agree": 3, "disagree": 0}, "on_each_pair's_order": {"agree": 3, "disagree": 0}}, "all methods": {"on_each_member's_sign": {"agree": 3, "disagree": 0}, "on_each_pair's_order": {"agree": 3, "disagree": 0}}, "HSE06-D3(BJ) against r²SCAN+rVV10": {"on_each_member's_sign": {"agree": 3, "disagree": 0}, "on_each_pair's_order": {"agree": 3, "disagree": 0}, "mean_difference": 0.04, "mean_absolute_difference_as_percent_of_the_mean_size": 4.9, "mean_absolute_difference_in_changes_between_members_as_percent_of_their_mean_size": 7.0}, "rev-vdW-DF2 against r²SCAN+rVV10": {"on_each_member's_sign": {"agree": 3, "disagree": 0}, "on_each_pair's_order": {"agree": 3, "disagree": 0}, "mean_difference": -0.0233, "mean_absolute_difference_as_percent_of_the_mean_size": 2.9, "mean_absolute_difference_in_changes_between_members_as_percent_of_their_mean_size": 7.0}, "RPBE against r²SCAN+rVV10": {"on_each_member's_sign": {"agree": 3, "disagree": 0}, "on_each_pair's_order": {"agree": 3, "disagree": 0}, "mean_difference": 0.11, "mean_absolute_difference_as_percent_of_the_mean_size": 15.1, "mean_absolute_difference_in_changes_between_members_as_percent_of_their_mean_size": 65.1}}}, {"quantity": "the saddle's energy from the gas, in eV", "methods_and_checks": [{"for": ["Si(100)-(2×1), with one H on each dimer atom"], "about": "Plane-wave PAW DFT on slabs in VASP 6.6.1, with no zero-point terms. A learned potential proposed the structures, r²SCAN+rVV10 converged them, and any other method is a single point on those. This sort of step hasn't been checked against measurements. Where 17 of our saddles' energies from the gas were set against experiments, mostly for small molecules on silicon and metals, r²SCAN+rVV10 was off by 0.38 eV on average (70% of their mean size), and too low in 16. On the same structures the error was 0.30 eV (55%) in rev-vdW-DF2, 0.28 eV (51%) in RPBE. These checks, and any counts of repeated searches, are from calculations in our DFT code, another code. On our DFT code's structures for 81 cases, VASP's barriers and energies differed from that code's by a mean 0.016 eV in r²SCAN+rVV10 (1.4% of their mean size), by 0.009 eV or less in HSE06-D3(BJ) and RPBE (under 1%), and by 0.031 eV in rev-vdW-DF2 (3%). In the 38 quickest of 64 cases that were repeated whole, r²SCAN+rVV10's values differed by a median 0.013 eV (1%). But three of those searches ended with another path or site, and had values up to fourfold, or 1.5 eV, apart. RPBE has no dispersion term, so can put a state that dispersion binds, as it does a large adsorbed molecule, far too high. The methods' agreement is therefore also counted without it. A value “on a cluster” is a hybrid's on the slab, corrected to the named method on a cluster that is cut from it, and so isn't independent of that hybrid's."}, {"for": ["amorphous HfO₂ with 6.7 OH per nm²", "amorphous InGaZnO₄ with 6.9 OH per nm²", "hydroxylated monoclinic HfO₂(-111), with 2.3 terminal OH and 2.3 bridging OH per nm²"], "about": "Plane-wave PAW DFT on slabs in VASP 6.6.1, with no zero-point terms. A learned potential proposed the structures, r²SCAN+rVV10 converged them, and any other method is a single point on those. This sort of step missed our check against measurements. Against 4 measured apparent activation energies, of silanes with silica's OH and of water with Al–CH₃, with zero-point terms added, r²SCAN+rVV10 was off by 0.27 eV on average (31% of their mean size), and too low in 2. On the same structures the error was 0.26 eV (30%) in HSE06-D3(BJ), 0.28 eV (33%) in rev-vdW-DF2, 0.48 eV (56%) in RPBE. Of 5 differences over 0.3 eV between those cases, r²SCAN+rVV10 had the right sign in 3, and was off by 0.45 eV (55%) on average. One reference was measured in supercritical CO₂, and one is our slope through two measured rates. No barrier of a metal precursor, or on a nitride, was checked. As a rough test of energies, one molecule's ligand exchanges in r²SCAN+rVV10 released this share of a whole cycle's measured heat, which includes the film's condensation: 72% for Al₂O₃. These checks, and any counts of repeated searches, are from calculations in our DFT code, another code. On our DFT code's structures for 81 cases, VASP's barriers and energies differed from that code's by a mean 0.016 eV in r²SCAN+rVV10 (1.4% of their mean size), by 0.009 eV or less in HSE06-D3(BJ) and RPBE (under 1%), and by 0.031 eV in rev-vdW-DF2 (3%). In the 38 quickest of 64 cases that were repeated whole, r²SCAN+rVV10's values differed by a median 0.013 eV (1%). But three of those searches ended with another path or site, and had values up to fourfold, or 1.5 eV, apart. RPBE has no dispersion term, so can put a state that dispersion binds, as it does a large adsorbed molecule, far too high. The methods' agreement is therefore also counted without it."}], "members": [{"member": "Si(100)-(2×1), with one H on each dimer atom", "r²SCAN+rVV10": 0.51, "CCSD(T) on a cluster": 0.78, "HSE06-D3(BJ)": 0.43, "rev-vdW-DF2": 0.49, "RPBE": 1.35, "ωB97M-V on a cluster": 0.81}, {"member": "amorphous HfO₂ with 6.7 OH per nm²", "note": "Its own record lists a doubt. It lies at whichever site of one amorphous patch its own search chose, so a difference from another member can be that of their sites.", "r²SCAN+rVV10": -1.55, "HSE06-D3(BJ)": -1.47, "rev-vdW-DF2": -1.33, "RPBE": -0.44}, {"member": "amorphous InGaZnO₄ with 6.9 OH per nm²", "note": "No path was found."}, {"member": "hydroxylated monoclinic HfO₂(-111), with 2.3 terminal OH and 2.3 bridging OH per nm²", "r²SCAN+rVV10": -2.0, "HSE06-D3(BJ)": -2.02, "rev-vdW-DF2": -1.58, "RPBE": -0.13}], "agreement": {"margin": 0.03, "all methods but CCSD(T) on a cluster and RPBE and ωB97M-V on a cluster": {"on_each_member's_sign": {"agree": 3, "disagree": 0}, "on_each_pair's_order": {"agree": 3, "disagree": 0}}, "all methods": {"on_each_member's_sign": {"agree": 3, "disagree": 0}, "on_each_pair's_order": {"agree": 2, "disagree": 1}}, "HSE06-D3(BJ) against r²SCAN+rVV10": {"on_each_member's_sign": {"agree": 3, "disagree": 0}, "on_each_pair's_order": {"agree": 3, "disagree": 0}, "mean_difference": -0.00667, "mean_absolute_difference_as_percent_of_the_mean_size": 4.4, "mean_absolute_difference_in_changes_between_members_as_percent_of_their_mean_size": 6.4}, "rev-vdW-DF2 against r²SCAN+rVV10": {"on_each_member's_sign": {"agree": 3, "disagree": 0}, "on_each_pair's_order": {"agree": 3, "disagree": 0}, "mean_difference": 0.207, "mean_absolute_difference_as_percent_of_the_mean_size": 16.3, "mean_absolute_difference_in_changes_between_members_as_percent_of_their_mean_size": 17.5}, "RPBE against r²SCAN+rVV10": {"on_each_member's_sign": {"agree": 3, "disagree": 0}, "on_each_pair's_order": {"agree": 2, "disagree": 1}, "mean_difference": 1.27, "mean_absolute_difference_as_percent_of_the_mean_size": 94.1, "mean_absolute_difference_in_changes_between_members_as_percent_of_their_mean_size": 41.0}}}, {"quantity": "the adsorption energy, in eV", "methods_and_checks": [{"for": ["Si(100)-(2×1), with one H on each dimer atom"], "about": "Plane-wave PAW DFT on slabs in VASP 6.6.1, with no zero-point terms. A learned potential proposed the structures, r²SCAN+rVV10 converged them, and any other method is a single point on those. This sort of step hasn't been checked against measurements. Where 17 of our saddles' energies from the gas were set against experiments, mostly for small molecules on silicon and metals, r²SCAN+rVV10 was off by 0.38 eV on average (70% of their mean size), and too low in 16. On the same structures the error was 0.30 eV (55%) in rev-vdW-DF2, 0.28 eV (51%) in RPBE. These checks, and any counts of repeated searches, are from calculations in our DFT code, another code. On our DFT code's structures for 81 cases, VASP's barriers and energies differed from that code's by a mean 0.016 eV in r²SCAN+rVV10 (1.4% of their mean size), by 0.009 eV or less in HSE06-D3(BJ) and RPBE (under 1%), and by 0.031 eV in rev-vdW-DF2 (3%). In the 38 quickest of 64 cases that were repeated whole, r²SCAN+rVV10's values differed by a median 0.013 eV (1%). But three of those searches ended with another path or site, and had values up to fourfold, or 1.5 eV, apart. RPBE has no dispersion term, so can put a state that dispersion binds, as it does a large adsorbed molecule, far too high. The methods' agreement is therefore also counted without it. A value “on a cluster” is a hybrid's on the slab, corrected to the named method on a cluster that is cut from it, and so isn't independent of that hybrid's."}, {"for": ["amorphous HfO₂ with 6.7 OH per nm²", "amorphous InGaZnO₄ with 6.9 OH per nm²", "hydroxylated monoclinic HfO₂(-111), with 2.3 terminal OH and 2.3 bridging OH per nm²"], "about": "Plane-wave PAW DFT on slabs in VASP 6.6.1, with no zero-point terms. A learned potential proposed the structures, r²SCAN+rVV10 converged them, and any other method is a single point on those. This sort of step missed our check against measurements. Against 4 measured apparent activation energies, of silanes with silica's OH and of water with Al–CH₃, with zero-point terms added, r²SCAN+rVV10 was off by 0.27 eV on average (31% of their mean size), and too low in 2. On the same structures the error was 0.26 eV (30%) in HSE06-D3(BJ), 0.28 eV (33%) in rev-vdW-DF2, 0.48 eV (56%) in RPBE. Of 5 differences over 0.3 eV between those cases, r²SCAN+rVV10 had the right sign in 3, and was off by 0.45 eV (55%) on average. One reference was measured in supercritical CO₂, and one is our slope through two measured rates. No barrier of a metal precursor, or on a nitride, was checked. As a rough test of energies, one molecule's ligand exchanges in r²SCAN+rVV10 released this share of a whole cycle's measured heat, which includes the film's condensation: 72% for Al₂O₃. These checks, and any counts of repeated searches, are from calculations in our DFT code, another code. On our DFT code's structures for 81 cases, VASP's barriers and energies differed from that code's by a mean 0.016 eV in r²SCAN+rVV10 (1.4% of their mean size), by 0.009 eV or less in HSE06-D3(BJ) and RPBE (under 1%), and by 0.031 eV in rev-vdW-DF2 (3%). In the 38 quickest of 64 cases that were repeated whole, r²SCAN+rVV10's values differed by a median 0.013 eV (1%). But three of those searches ended with another path or site, and had values up to fourfold, or 1.5 eV, apart. RPBE has no dispersion term, so can put a state that dispersion binds, as it does a large adsorbed molecule, far too high. The methods' agreement is therefore also counted without it."}], "members": [{"member": "Si(100)-(2×1), with one H on each dimer atom", "r²SCAN+rVV10": -0.58, "CCSD(T) on a cluster": -0.64, "HSE06-D3(BJ)": -0.71, "rev-vdW-DF2": -0.59, "RPBE": 0.19, "ωB97M-V on a cluster": -0.65}, {"member": "amorphous HfO₂ with 6.7 OH per nm²", "note": "Its own record lists a doubt. In its adsorbed state a bond of the surface's own has already changed. It lies at whichever site of one amorphous patch its own search chose, so a difference from another member can be that of their sites.", "r²SCAN+rVV10": -2.25, "HSE06-D3(BJ)": -2.2, "rev-vdW-DF2": -2.01, "RPBE": -1.23}, {"member": "amorphous InGaZnO₄ with 6.9 OH per nm²", "note": "In its adsorbed state a bond of the surface's own has already changed. It lies at whichever site of one amorphous patch its own search chose, so a difference from another member can be that of their sites.", "r²SCAN+rVV10": -2.34, "HSE06-D3(BJ)": -2.34, "rev-vdW-DF2": -2.01, "RPBE": -0.92}, {"member": "hydroxylated monoclinic HfO₂(-111), with 2.3 terminal OH and 2.3 bridging OH per nm²", "r²SCAN+rVV10": -2.66, "HSE06-D3(BJ)": -2.7, "rev-vdW-DF2": -2.2, "RPBE": -0.77}], "agreement": {"margin": 0.03, "all methods but CCSD(T) on a cluster and RPBE and ωB97M-V on a cluster": {"on_each_member's_sign": {"agree": 4, "disagree": 0}, "on_each_pair's_order": {"agree": 5, "disagree": 0, "too_close_to_tell": 1}}, "all methods": {"on_each_member's_sign": {"agree": 3, "disagree": 1}, "on_each_pair's_order": {"agree": 3, "disagree": 3}}, "HSE06-D3(BJ) against r²SCAN+rVV10": {"on_each_member's_sign": {"agree": 4, "disagree": 0}, "on_each_pair's_order": {"agree": 6, "disagree": 0}, "mean_difference": -0.03, "mean_absolute_difference_as_percent_of_the_mean_size": 2.8, "mean_absolute_difference_in_changes_between_members_as_percent_of_their_mean_size": 9.2}, "rev-vdW-DF2 against r²SCAN+rVV10": {"on_each_member's_sign": {"agree": 4, "disagree": 0}, "on_each_pair's_order": {"agree": 5, "disagree": 0, "too_close_to_tell": 1}, "mean_difference": 0.255, "mean_absolute_difference_as_percent_of_the_mean_size": 13.3, "mean_absolute_difference_in_changes_between_members_as_percent_of_their_mean_size": 23.7}, "RPBE against r²SCAN+rVV10": {"on_each_member's_sign": {"agree": 3, "disagree": 1}, "on_each_pair's_order": {"agree": 3, "disagree": 3}, "mean_difference": 1.27, "mean_absolute_difference_as_percent_of_the_mean_size": 65.1, "mean_absolute_difference_in_changes_between_members_as_percent_of_their_mean_size": 59.4}}}, {"quantity": "the reaction energy, in eV", "methods_and_checks": [{"for": ["Si(100)-(2×1), with one H on each dimer atom"], "about": "Plane-wave PAW DFT on slabs in VASP 6.6.1, with no zero-point terms. A learned potential proposed the structures, r²SCAN+rVV10 converged them, and any other method is a single point on those. This sort of step hasn't been checked against measurements. Where 17 of our saddles' energies from the gas were set against experiments, mostly for small molecules on silicon and metals, r²SCAN+rVV10 was off by 0.38 eV on average (70% of their mean size), and too low in 16. On the same structures the error was 0.30 eV (55%) in rev-vdW-DF2, 0.28 eV (51%) in RPBE. These checks, and any counts of repeated searches, are from calculations in our DFT code, another code. On our DFT code's structures for 81 cases, VASP's barriers and energies differed from that code's by a mean 0.016 eV in r²SCAN+rVV10 (1.4% of their mean size), by 0.009 eV or less in HSE06-D3(BJ) and RPBE (under 1%), and by 0.031 eV in rev-vdW-DF2 (3%). In the 38 quickest of 64 cases that were repeated whole, r²SCAN+rVV10's values differed by a median 0.013 eV (1%). But three of those searches ended with another path or site, and had values up to fourfold, or 1.5 eV, apart. RPBE has no dispersion term, so can put a state that dispersion binds, as it does a large adsorbed molecule, far too high. The methods' agreement is therefore also counted without it. A value “on a cluster” is a hybrid's on the slab, corrected to the named method on a cluster that is cut from it, and so isn't independent of that hybrid's."}, {"for": ["amorphous HfO₂ with 6.7 OH per nm²", "amorphous InGaZnO₄ with 6.9 OH per nm²", "hydroxylated monoclinic HfO₂(-111), with 2.3 terminal OH and 2.3 bridging OH per nm²"], "about": "Plane-wave PAW DFT on slabs in VASP 6.6.1, with no zero-point terms. A learned potential proposed the structures, r²SCAN+rVV10 converged them, and any other method is a single point on those. This sort of step missed our check against measurements. Against 4 measured apparent activation energies, of silanes with silica's OH and of water with Al–CH₃, with zero-point terms added, r²SCAN+rVV10 was off by 0.27 eV on average (31% of their mean size), and too low in 2. On the same structures the error was 0.26 eV (30%) in HSE06-D3(BJ), 0.28 eV (33%) in rev-vdW-DF2, 0.48 eV (56%) in RPBE. Of 5 differences over 0.3 eV between those cases, r²SCAN+rVV10 had the right sign in 3, and was off by 0.45 eV (55%) on average. One reference was measured in supercritical CO₂, and one is our slope through two measured rates. No barrier of a metal precursor, or on a nitride, was checked. As a rough test of energies, one molecule's ligand exchanges in r²SCAN+rVV10 released this share of a whole cycle's measured heat, which includes the film's condensation: 72% for Al₂O₃. These checks, and any counts of repeated searches, are from calculations in our DFT code, another code. On our DFT code's structures for 81 cases, VASP's barriers and energies differed from that code's by a mean 0.016 eV in r²SCAN+rVV10 (1.4% of their mean size), by 0.009 eV or less in HSE06-D3(BJ) and RPBE (under 1%), and by 0.031 eV in rev-vdW-DF2 (3%). In the 38 quickest of 64 cases that were repeated whole, r²SCAN+rVV10's values differed by a median 0.013 eV (1%). But three of those searches ended with another path or site, and had values up to fourfold, or 1.5 eV, apart. RPBE has no dispersion term, so can put a state that dispersion binds, as it does a large adsorbed molecule, far too high. The methods' agreement is therefore also counted without it."}], "members": [{"member": "Si(100)-(2×1), with one H on each dimer atom", "r²SCAN+rVV10": -0.62, "CCSD(T) on a cluster": -0.69, "HSE06-D3(BJ)": -0.8, "rev-vdW-DF2": -0.68, "RPBE": -0.36, "ωB97M-V on a cluster": -0.61}, {"member": "amorphous HfO₂ with 6.7 OH per nm²", "note": "Its own record lists a doubt. It lies at whichever site of one amorphous patch its own search chose, so a difference from another member can be that of their sites.", "r²SCAN+rVV10": -3.44, "HSE06-D3(BJ)": -3.42, "rev-vdW-DF2": -3.15, "RPBE": -2.57}, {"member": "amorphous InGaZnO₄ with 6.9 OH per nm²", "note": "It lies at whichever site of one amorphous patch its own search chose, so a difference from another member can be that of their sites.", "r²SCAN+rVV10": -3.38, "HSE06-D3(BJ)": -3.33, "rev-vdW-DF2": -3.17, "RPBE": -2.65}, {"member": "hydroxylated monoclinic HfO₂(-111), with 2.3 terminal OH and 2.3 bridging OH per nm²", "r²SCAN+rVV10": -3.73, "HSE06-D3(BJ)": -3.74, "rev-vdW-DF2": -3.42, "RPBE": -2.73}], "agreement": {"margin": 0.03, "all methods but CCSD(T) on a cluster and RPBE and ωB97M-V on a cluster": {"on_each_member's_sign": {"agree": 4, "disagree": 0}, "on_each_pair's_order": {"agree": 5, "disagree": 0, "too_close_to_tell": 1}}, "all methods": {"on_each_member's_sign": {"agree": 4, "disagree": 0}, "on_each_pair's_order": {"agree": 5, "disagree": 1}}, "HSE06-D3(BJ) against r²SCAN+rVV10": {"on_each_member's_sign": {"agree": 4, "disagree": 0}, "on_each_pair's_order": {"agree": 6, "disagree": 0}, "mean_difference": -0.03, "mean_absolute_difference_as_percent_of_the_mean_size": 2.3, "mean_absolute_difference_in_changes_between_members_as_percent_of_their_mean_size": 7.7}, "rev-vdW-DF2 against r²SCAN+rVV10": {"on_each_member's_sign": {"agree": 4, "disagree": 0}, "on_each_pair's_order": {"agree": 5, "disagree": 0, "too_close_to_tell": 1}, "mean_difference": 0.188, "mean_absolute_difference_as_percent_of_the_mean_size": 7.8, "mean_absolute_difference_in_changes_between_members_as_percent_of_their_mean_size": 12.7}, "RPBE against r²SCAN+rVV10": {"on_each_member's_sign": {"agree": 4, "disagree": 0}, "on_each_pair's_order": {"agree": 5, "disagree": 1}, "mean_difference": 0.715, "mean_absolute_difference_as_percent_of_the_mean_size": 25.6, "mean_absolute_difference_in_changes_between_members_as_percent_of_their_mean_size": 25.1}}}]}